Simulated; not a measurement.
{"formula": "C13H10CdFNO5", "space_group": "P-1", "property": "band gap", "method": {"name": "HSE06, without phonons or spin–orbit coupling, but for the values that name the coupling", "program": "dft", "known_error": "In our tests on crystals other than halides to which it gave 4 to 6 eV, HSE06 missed 14 measured band gaps by 0.4 eV on average, nearly always too narrow, and 28 edges of absorption by as much, either way."}, "notes": ["Coordinates of k are in the reciprocal axes of the conventional cell."], "structure": {"cell": {"a": 7.844, "b": 8.059, "c": 10.848, "alpha": 84.07, "beta": 72.27, "gamma": 75.67}, "sites": [["N", "2i", 0.1229, 0.1082, 0.123], ["H", "2i", 0.036, 0.7614, 0.3088], ["H", "2i", 0.0524, 0.7191, 0.9623], ["H", "2i", 0.0598, 0.6067, 0.6696], ["H", "2i", 0.0748, 0.5122, 0.1356], ["H", "2i", 0.102, 0.8285, 0.4942], ["H", "2i", 0.2652, 0.1329, 0.7415], ["H", "2i", 0.2612, 0.5701, 0.0816], ["H", "2i", 0.282, 0.922, 0.2132], ["H", "2i", 0.4041, 0.9112, 0.4075], ["H", "2i", 0.3845, 0.4464, 0.3238], ["Cd", "2i", 0.3535, 0.2352, 0.0087], ["C", "2i", 0.0104, 0.8767, 0.2502], ["C", "2i", 0.0384, 0.8344, 0.9019], ["C", "2i", 0.1476, 0.9656, 0.1977], ["C", "2i", 0.156, 0.0653, 0.7777], ["C", "2i", 0.1806, 0.9189, 0.856], ["C", "2i", 0.1905, 0.6432, 0.632], ["C", "2i", 0.2146, 0.7674, 0.5334], ["C", "2i", 0.3135, 0.437, 0.7928], ["C", "2i", 0.3351, 0.5657, 0.6833], ["C", "2i", 0.3487, 0.8598, 0.8991], ["C", "2i", 0.382, 0.8153, 0.4848], ["C", "2i", 0.4775, 0.2646, 0.4623], ["C", "2i", 0.5036, 0.6121, 0.6358], ["O", "2i", 0.1557, 0.4208, 0.8606], ["O", "2i", 0.2062, 0.4786, 0.1309], ["O", "2i", 0.3763, 0.7168, 0.9572], ["O", "2i", 0.4571, 0.9602, 0.8795], ["O", "2i", 0.4595, 0.3491, 0.8154], ["F", "2i", 0.3129, 0.2212, 0.5094]], "relaxed_in": "r²SCAN+rVV10", "starting_structure": "a measured one from the Crystallography Open Database"}, "values": {"band_gap_eV": 4.33, "gap_type": "indirect, but nearly direct", "valence_top_at": "zone-boundary point k = (0.5, 0, 0)", "conduction_bottom_at": "zone-boundary point k = (0.5, 0.5, 0)", "least_direct_gap_eV": 4.35, "least_direct_gap_at": "zone-boundary point k = (0.5, 0, 0)", "band_gap_with_spin_orbit_eV": 4.33}, "ground_state": {"method": "r²SCAN+rVV10", "program": "dft", "energy_above_hull_meV_per_atom": 209, "band_gap_eV": 3.49, "magnetic_order": "none"}, "notes_on_the_results": {"notes": ["Spin–orbit coupling doesn't change the gap in r²SCAN on this structure, and so is taken not to change HSE06's.", "The remaining notes are on the crystal's structure and ground state.", "Its volume ends 7% smaller than in the measured structure from which it began. The calculation leaves out thermal and zero-point expansion."]}, "run_times": {"this_property": ["HSE06 single point with band energies (62 atoms, 12 k-points, bands at 7 k-points): 25 s on 32 vCPUs (AMD EPYC).", "r²SCAN single point, 2 runs (62 atoms): 9 s (18 k-points) and 24 s (75 k-points) on 16 vCPUs (AMD EPYC).", "r²SCAN single point with band energies, 3 runs (62 atoms, 18 k-points): from 14 s (bands at 15 k-points) to 34 s (bands at 96 k-points) on 16 vCPUs (AMD EPYC), summing to 72 s.", "r²SCAN+SOC single point with band energies (62 atoms, 18 k-points, with a search for the band edges over many further k-points): 40 s on 16 vCPUs (AMD EPYC).", "Together these used 52 vCPU-minutes.", "Of these, the runs added for a study of the band edges with spin–orbit coupling (methods run: r²SCAN, r²SCAN+SOC) used 39 vCPU-minutes.", "A calculation may also rest on runs that weren't added for it."]}}